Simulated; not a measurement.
{"formula": "In8SbAs7", "space_group": "F-43m", "property": "lattice thermal conductivity", "of": {"temperature_K": 300}, "method": {"name": "the phonons' Boltzmann equation with three-phonon, four-phonon and isotope scattering but none by electrons, and wave-like tunnelling between branches, on forces from r²SCAN+rVV10", "program": "The DFT code, phono3py 4.13 and FourPhonon 1.3, with our own scripts for the force constants", "known_error": "In our test of r²SCAN near 300 K on 44 crystals that are bonded in three dimensions, it lay typically 13% above single crystals' measured values and 50% above polycrystals', and one in ten was off by a factor of 2. None of those was a metal or a magnet, or held hydrogen."}, "notes": ["The conductivity is the ordered model's. Scattering by disorder is left out, so the disordered alloy's may be several times lower, above all where it mixes unlike masses.", "The conductivity is a mean over directions, for the perfect lattice as it is at 0 K, whether or not that survives to this temperature.", "The force constants were fitted to the forces in 54 randomly displaced supercells, without the long-range forces of Born charges, which need a gap.", "The strongest bonds set the cubic forces' share, which says little of a loosely held atom.", "The carriers' medians are weighted by the heat that each mode carries, and that of the free path needn't be the product of the other two. These medians follow whichever modes still carry the heat, so more scattering can raise them.", "Branches are counted from the lowest at each wavevector.", "The phonons' mesh has 343 wavevectors, and a listed mode's share of the heat is that of all its equivalent wavevectors together. The modes nearest Γ also stand for the longer waves that the mesh misses, so their shares, and those of the lowest frequencies, depend on the mesh. The four-phonon rates are sampled at random, so the lifetime and share of a mode that is scattered mostly that way can be far off.", "Tunnelling between branches is in the conductivity, and is left out of the shares of the heat and of the medians. Tunnelling isn't calculated again for any figure in grains, with one isotope or without four-phonon scattering.", "The grains' walls are taken to scatter every phonon.", "This cell is nearly made up of copies of a smaller one, whose branches it folds together, so tunnelling's share isn't settled. In our test, on structures that a learned potential relaxed and with its forces, practically pure MgO, Si and AlN in cells of 16 to 64 atoms got 11 to 25% less conductivity than in their own cells, and up to 22% of it counted as tunnelling, against under 1%.", "The heat capacity and the diffusivity too are the vibrations' alone.", "The supercells' electrons are smeared by 0.2 eV, which weakens any anomaly that comes from the Fermi surface.", "Wavevectors q are in the reciprocal axes of the conventional cell.", "The values leave out spin–orbit coupling."], "caution": "The crystal's structure or ground state is in some doubt; see the notes after the results.", "structure": {"cell": {"a": 12.278}, "sites": [["In", "16e", 0.1295, 0.1295, 0.1295], ["In", "16e", 0.6247, 0.6247, 0.6247], ["Sb", "4a", 0, 0, 0], ["As", "4b", 0.5, 0.5, 0.5], ["As", "24g", 0.5005, 0.25, 0.25]], "relaxed_in": "r²SCAN+rVV10", "starting_structure": "an ordered model of a disordered alloy, made by putting other elements into a structure from the Materials Project or the Crystallography Open Database and relaxing it with the learned potential PET-OMat"}, "values": {"conductivity_W_per_m_K": 16, "isotopically_pure_conductivity_W_per_m_K": 16, "conductivity_in_100_nm_grains_W_per_m_K": 5.4, "lattice_thermal_diffusivity_mm2_per_s": 12, "isochoric_heat_capacity_MJ_per_m3_K": 1.37, "heat_carriers": {"median_free_path_nm": 330, "median_speed_km_per_s": 2.2, "median_lifetime_ps": 190, "percent_of_heat_capacity_that_carries_half_the_heat": 0.78}, "frequency_below_which_heat_is_carried_cm-1": {"50%": 29, "90%": 76}, "percent_of_heat_by_frequency_cm-1": {"0 to 20": 15, "20 to 30": 37, "30 to 40": 13, "40 to 50": 11, "50 to 60": 9, "60 to 70": 4, "70 to 80": 3, "80 to 90": 2, "90 to 100": 1, "over 100": 5}, "percent_of_heat_by_branch": {"1": 22, "2": 22, "3": 24, "4": 3, "5": 1, "6": 3, "7 to 48": 24}, "modes_that_carry_the_most_heat": [{"branch": 3, "at": "q = (1/7, 1/7, 1/7)", "equivalent_wavevectors": 8, "frequency_cm-1": 29, "speed_km_per_s": 4.2, "lifetime_ps": 290, "percent_of_heat": 12.7}, {"branch": 3, "at": "q = (2/7, 0, 0)", "equivalent_wavevectors": 6, "frequency_cm-1": 29, "speed_km_per_s": 3.8, "lifetime_ps": 400, "percent_of_heat": 9.5}, {"branch": 1, "at": "q = (3/7, 1/7, 1/7)", "equivalent_wavevectors": 24, "frequency_cm-1": 26, "speed_km_per_s": 2.1, "lifetime_ps": 210, "percent_of_heat": 5.0}, {"branch": 2, "at": "q = (2/7, 2/7, 0)", "equivalent_wavevectors": 12, "frequency_cm-1": 27, "speed_km_per_s": 2.3, "lifetime_ps": 260, "percent_of_heat": 3.8}, {"branch": 2, "at": "q = (2/7, 0, 0)", "equivalent_wavevectors": 6, "frequency_cm-1": 19, "speed_km_per_s": 2.2, "lifetime_ps": 410, "percent_of_heat": 3.5}, {"branch": 1, "at": "q = (2/7, 0, 0)", "equivalent_wavevectors": 6, "frequency_cm-1": 19, "speed_km_per_s": 2.2, "lifetime_ps": 410, "percent_of_heat": 3.5}, {"branch": 2, "at": "q = (3/7, 1/7, 1/7)", "equivalent_wavevectors": 24, "frequency_cm-1": 27, "speed_km_per_s": 1.8, "lifetime_ps": 210, "percent_of_heat": 3.5}, {"branch": 2, "at": "q = (1/7, 1/7, 1/7)", "equivalent_wavevectors": 8, "frequency_cm-1": 13, "speed_km_per_s": 1.8, "lifetime_ps": 400, "percent_of_heat": 3.3}], "heat_capacity_weighted_anharmonic_linewidth_percent_of_frequency": 1.0, "cubic_forces_at_classical_thermal_displacements_percent_of_harmonic": 18, "four_phonon_percent_of_heat_carrying_phonons_scattering": 20, "tunnelling_percent_of_conductivity": null}, "ground_state": {"method": "r²SCAN+rVV10", "program": "dft", "energy_above_hull_meV_per_atom": 12, "magnetic_order": "none"}, "notes_on_the_results": {"notes": ["In r²SCAN+rVV10 the crystal has no gap, or one of under 0.1 eV. Heat that electrons carry, which is most of a good metal's, is left out, and so is their scattering of phonons. In our test, InAs, InSb and black phosphorus, whose calculated gaps are under 0.1 eV, came within 13% of their measured conductivities. Cu, TiC and θ-TaN came within 15% of the lattice's part in published calculations that have that scattering, but W was 4 times as high. Al was about 2 to 3.5 times as high as published even without it. TiN, HfN, TaC and NbC, which were checked for their high values, were 4 to 9 times as high as published lattice parts.", "The conductivity would be 26% higher without four-phonon scattering, and unchanged in the relaxation-time approximation.", "Our own correction for the longest sound waves, which phono3py's mesh samples poorly, gives 16% of the conductivity.", "A separate calculation of its harmonic spectrum, by frozen waves, found no imaginary mode at its own wavevectors.", "The remaining notes are on the crystal's structure and ground state.", "The ground state's bands, in r²SCAN+rVV10, touch or overlap only slightly, and that functional can close a real gap."]}, "run_times": {"this_property": ["Drawing of randomly displaced supercells: 1 s on 4 vCPUs (AMD EPYC).", "r²SCAN+rVV10 single point, 58 runs: from 17 s (48 atoms, 12 k-points) to 95 s (80 atoms, 12 k-points) on 16 vCPUs, summing to 45 min.", "phono3py and FourPhonon, phonon Boltzmann transport with three-phonon scattering and randomly sampled four-phonon processes, after a fit of force constants to given forces (16 atoms, 343 three-phonon q-points): 42 s on 16 vCPUs (Intel Xeon).", "Together these used 12 vCPU-hours."]}}